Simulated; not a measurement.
{"formula": "CaYGa2", "space_group": "P4/mmm", "property": "relaxed structure and formation energy", "method": {"name": "r²SCAN", "program": "dft", "known_error": "On alloys and other crystals with few anions or none in our tests, it missed measured formation enthalpies by 0.05 eV per atom and volumes by 1.5% on average. Its competing phases and elements may have used any of our builds. Put on one zero, their energies agreed within 0.13 meV per atom in nine of ten, but about one magnetic run in fifty ended in another state."}, "notes": ["A learned potential took the relaxation's first steps, and DFT finished it. No distortion of lower symmetry was looked for, except any that an order of spins or orbitals brings, so the crystal may be unstable against one.", "The hull is built from a list of measured and predicted phases of these elements, in the same method. Most of those were relaxed by a learned potential and then loosely by DFT, which in a few left the potential's cell as it was.", "In our tests the cohesive energies of 22 transition metals missed by 0.4 eV per atom on average, and a compound carries its elements' errors in proportion.", "The states at the Fermi level are averaged over about 0.1 eV.", "The formation energy is relative to fcc Ca, hcp Y (ferromagnetic in r²SCAN, unlike the real metal; the moments lower that metal by about 40 meV per Y atom) and α-Ga.", "Our list of phases has no other structure of this formula, so none was compared."], "structure": {"cell": {"a": 3.592, "c": 7.267}, "sites": [["Ca", "1a", 0, 0, 0], ["Y", "1b", 0, 0, 0.5], ["Ga", "2h", 0.5, 0.5, 0.2579]], "relaxed_in": "r²SCAN", "before_relaxation": {"source": "a calculated one from the Alexandria database", "space_group": "P4/mmm", "cell": {"a": 3.617, "c": 7.285}, "sites": [["Ca", "1a", 0, 0, 0], ["Y", "1b", 0, 0, 0.5], ["Ga", "2h", 0.5, 0.5, 0.2577]]}}, "values": {"formation_energy_eV_per_atom": -0.566, "energy_above_hull_meV_per_atom": 84, "cohesive_energy_eV_per_atom": 3.54, "band_gap_eV": 0.0, "states_at_fermi_level_per_eV_per_atom": 0.47, "unenhanced_sommerfeld_coefficient_mJ_per_K2_per_mol_of_atoms": 1.12, "density_g_per_cm3": 4.75, "volume_Å3_per_atom": 23.45, "magnetic_order": "none", "dimensions_of_bonding": 3, "is_polar": false, "nearest_neighbours_Å": {"Y–Ga": 3.09, "Ca–Ga": 3.16}, "neighbours": {"Ca": "8 Ga at 3.16 Å, 4 Ca at 3.59 Å and 2 Y at 3.63 Å", "Y": "8 Ga at 3.09 Å, 4 Y at 3.59 Å and 2 Ca at 3.63 Å", "Ga": "4 Y at 3.09 Å and 4 Ca at 3.16 Å"}, "shortest_distances_of_other_pairs_Å": {"Ga–Ga": 3.52}, "lowest_mixture_of_other_formulas": [{"formula": "YGa", "space_group": "Cmcm", "share_of_atoms": 0.444, "formation_energy_eV_per_atom": -0.764, "structure_is_from": "the Materials Project"}, {"formula": "Ca8Ga7", "space_group": "P2_13", "share_of_atoms": 0.417, "formation_energy_eV_per_atom": -0.519, "structure_is_by_analogy": true}, {"formula": "CaYGa3", "space_group": "Cmcm", "share_of_atoms": 0.139, "formation_energy_eV_per_atom": -0.676, "structure_is_from": "Alexandria"}], "energy_above_that_mixture_meV_per_atom": 84}, "notes_on_the_results": {"notes": ["No lower state came from starting with parallel or opposed spins."]}, "run_times": {"relaxation_and_ground_state": ["The learned potential PET-MAD, first guess at the structure, which DFT may not use (4 atoms): 15 s on 4 vCPUs (AMD EPYC).", "r²SCAN single point, 10 runs: from 5 s (4 atoms, 384 k-points, light settings) to 25 s (8 atoms, 192 k-points, spin-polarised, light settings) on 4 vCPUs (Intel Xeon), summing to 1.9 min.", "r²SCAN relaxation (4 atoms, 384 k-points, 4 steps): 14 s on 4 vCPUs (Intel Xeon).", "r²SCAN relaxation (4 atoms, 2,250 k-points, 5 steps): 9 s on 16 vCPUs (AMD EPYC).", "r²SCAN single point with band energies (4 atoms, 486 k-points, bands at 234 k-points): 10 s on 4 vCPUs (Intel Xeon).", "Together these used 12 vCPU-minutes."]}}